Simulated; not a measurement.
{"formula": "Ca4AcO(BO3)3", "space_group": "Cm", "property": "spin–orbit splittings at the band edges", "method": {"name": "r²SCAN with spin–orbit coupling", "program": "dft", "known_error": "In our tests on 11 semiconductors with no atom heavier than tellurium, r²SCAN's split-off energies were typically 5% under the measured ones (in Carrier and Wei, arXiv:cond-mat/0403409), while its gaps are usually too narrow, and its spin splittings have had only one test against measurement (Sakano et al., arXiv:1205.3005)."}, "notes": ["The bands, and so the gap, were made self-consistent with spin–orbit coupling, with no atom moved.", "The remaining notes are on the crystal's structure and ground state.", "The gap in r²SCAN is typically 20 to 30% too narrow, by our tests."], "values": {"r²SCAN_gap_without_the_coupling_eV": 4.74, "r²SCAN_gap_with_the_coupling_eV": 4.74, "valence_top_at": "Γ", "conduction_bottom_at": "Γ", "valence_spin_splitting_meV": 3, "valence_spin_splitting_coefficient_α_eV_Å": 0.09, "conduction_spin_splitting_meV": 0, "conduction_spin_splitting_coefficient_α_eV_Å": "under 0.05"}, "structure": {"cell": {"a": 8.229, "b": 16.082, "c": 3.671, "beta": 101.29}, "sites": [["Ca", "4b", 0, 0.1152, 0], ["Ca", "4b", 0.1326, 0.3196, 0.3424], ["Ac", "2a", 0.3515, 0, 0.6611], ["B", "2a", 0.7469, 0, 0.3784], ["B", "4b", 0.3139, 0.1973, 0.7586], ["O", "2a", 0.1624, 0, 0.0748], ["O", "2a", 0.5757, 0, 0.2784], ["O", "4b", 0.165, 0.1679, 0.5586], ["O", "4b", 0.3176, 0.2722, 0.9404], ["O", "4b", 0.3299, 0.4251, 0.4276], ["O", "4b", 0.4582, 0.152, 0.7697]], "relaxed_in": "r²SCAN", "starting_structure": "a guess, made by putting other elements into another crystal's structure, and relaxing or resizing it with learned potentials"}, "ground_state": {"method": "r²SCAN", "program": "dft", "energy_above_hull_meV_per_atom": 22, "magnetic_order": "none"}, "notes_on_the_results": {"notes": ["Without the coupling, neither edge is a threefold level that lies clear of the other bands, so no split-off energy is given.", "Spins at the valence edge: the band's two branches lie 2.8 meV apart. The edge lies 0.016 Å⁻¹ from Γ, where time reversal makes them meet, and under 1 meV higher than the band there. Near Γ they part by 2αk, with a linear coefficient α of 0.09 eV Å along [0 1 0] and next to nothing across it. The spins keep mostly to one axis, along [0 0 1]. Their component along it makes up 98% of their squared length, with each direction of k weighted by its splitting squared. Rashba's pattern makes up 41% of the spins' squared length, with the same weights.", "Spins at the conduction edge: the band's two branches lie within 1 meV of each other. Near Γ they have no splitting that is linear in k, or one with a coefficient under 0.05 eV Å. The fit gives about 0.022, which is too small to be resolved here."]}, "run_times": {"this_property": ["r²SCAN+SOC single point with band energies (18 atoms, 40 k-points, with a search for the band edges over many further k-points): 8.6 min on 16 vCPUs (Intel Xeon)."]}}